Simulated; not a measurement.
{"formula": "MoO3", "space_group": "Pna2_1", "property": "point defect", "of": {"defect": "Mo vacancy"}, "method": {"name": "r²SCAN supercell at one k-point, searched from several starting structures in PBEsol, corrected for its size, and set against HSE06's band edges", "program": "VASP 6.6.1, with our DFT code for the band edges and the permittivity, and pydefect 0.10.1 for the correction"}, "notes": ["Charges from +2 to −6 were calculated, in a supercell of 64 atoms whose images lie 10.6 Å apart. There, at one mean-value k-point, away from Γ, VASP relaxed 71 defect structures with PBEsol, and then, with r²SCAN, the best at each charge that the defect held. A relaxation stops, often at its first step in the second functional, once it is predicted to gain under 4 meV more in the first or 8 meV in the second, and that gain is counted. One that runs out of steps may have up to 50 meV left. The size correction (after Kumagai and Oba) uses a static permittivity of 10 to 125 by axis.", "Each charge's spin was chosen at a k-point that splits degenerate levels, and in PBEsol unless another came close there, so a higher one may be the true one. Only the nearest neighbours are listed, so longer bonds may be left out.", "The remaining notes are on the crystal's structure and ground state.", "The gap in r²SCAN is typically 20 to 30% too narrow, by our tests."], "caution": "Some of these results are doubtful; see the notes after them.", "values": {"stable_charges": null, "transition_levels": null, "formation_energy_with_fermi_level_at_valence_band_top_eV": null, "formation_energy_with_fermi_level_in_mid_gap_eV": null}, "structure": {"cell": {"a": 5.587, "b": 5.423, "c": 7.163}, "sites": [["Mo", "4a", 0.0834, 0.006, 0], ["O", "4a", 0.0083, 0.9309, 0.2479], ["O", "4a", 0.1987, 0.2867, 0.4594], ["O", "4a", 0.2488, 0.271, 0.0362]], "relaxed_in": "r²SCAN", "starting_structure": "a calculated one from the Materials Project"}, "ground_state": {"method": "r²SCAN", "program": "our DFT code", "energy_above_hull_meV_per_atom": 0, "magnetic_order": "none"}, "notes_on_the_results": {"notes": ["The band edges are HSE06's, by our DFT code, 3.1 eV apart. Aligned by the mean electrostatic potential, HSE06's valence-band top lies 0.65 eV below r²SCAN's, and its conduction-band bottom 0.24 eV above r²SCAN's, whose gap is 2.19 eV with the supercell's settings. Unless it is said below, a deep level stays put while those edges move, so its depth changes by that edge's shift.", "The defect's levels aren't settled, since at a charge of −3 a run didn't finish or didn't settle.", "The study goes on without counting those runs of the defect, so none of the numbers below is settled. That leaves no calculated state at a charge of −3, though one there may be stable. It may lie far lower, so any formation energy below may be far too high, and any charge beyond those that were calculated is a guess. As the Fermi level rises through the gap, the defect's charge goes from +2 to +1, then −2, then −6. (+2/+1) lies 0.68 eV above the valence-band top and 2.39 eV below the conduction-band bottom. (+1/−2) lies 1.72 eV above the valence-band top and 1.35 eV below the conduction-band bottom. It takes more than one electron at once (negative U), and there the charge 0 lies 0.50 eV higher and −1 lies 0.32 eV higher. (−2/−6) isn't settled: at a charge of −3, a state that holds its hole may be missing. The charge of −2 may not be stable at all, since the state at a charge of −3 may lie lower.", "At a charge of −6, its 4 nearest O (at first 1.73 to 1.91 Å away) move by 0.1 to 0.5 Å outwards. At a charge of −2, with two unpaired electrons and 97% of the atoms' spin on two O, its 4 nearest O (at first 1.73 to 1.91 Å away) move by up to 0.3 Å outwards and 0.5 Å inwards, and two O have formed a bond of 1.22 Å. At a charge of +1, with one unpaired electron and 81% of the atoms' spin on three O, one O atom nearby moves 1.9 Å, into the empty site, and then has 1 O at 1.28 Å, while one other O atom moves 1.9 Å, and 4 atoms have between them formed 2 O–O bonds of 1.23 to 1.28 Å. At a charge of +2, one O atom nearby moves 1.8 Å, into the empty site, and then has 1 O at 1.22 Å, while one other O atom moves 1.7 Å, and 4 atoms have between them formed 2 O–O bonds of 1.23 Å.", "Formation energy, not settled: 6.51 eV with the Fermi level in mid-gap (4.29 eV at the valence-band top and 2.65 eV at the conduction-band bottom), under the conditions of growth that favour the defect most, with a chemical potential, counted from the element at 0 K, of −4.98 eV for Mo, in equilibrium with O₂ gas at 1000 K and 1 bar. Under the conditions that favour it least, it costs 0.38 eV more.", "At a charge of −1 the defect can capture an electron from the conduction-band bottom, which frees 1.68 eV. Its luminescence isn't settled, since with the atoms held the charge of −2 didn't stay on the defect, so these numbers are only for information. The atoms then move, by 6.1 amu^½ Å in mass-weighted distance, and give 2.06 eV to phonons, which is more than that, so it gives off no light. Of that relaxation, 0.19 eV is the correction for the cell's size, mostly for the ions' polarisation beyond it. The motion and its forces are only those within the cell. By the forces that set off that motion, the phonons' mean energy is 13 meV, and so the Huang–Rhys factor is 161. The two states' parabolas cross 0.02 eV up, which is the classical barrier to capture without light. Any error in HSE06's gap passes into these energies. This capture is at the level (−1/−2), 1.40 eV above the valence-band top and 1.68 eV below the conduction-band bottom. That isn't among the levels above, since the state at a charge of −1 misses being stable by 0.32 eV where it comes nearest. In that state, with one unpaired electron and 88% of the atoms' spin on two O, one O atom nearby moves 1.7 Å, and then has 2 O at 1.27 to 1.48 Å.", "At a charge of −4 or above, the vacancy's holes can bond the anions around it in many ways. So further starting structures brought those anions together, or moved one towards the empty site. The most promising new structures, if any, were also relaxed in r²SCAN, and count where it finds them clearly lower. A still lower one isn't ruled out. At a charge of −6 the correction for the cell's size is 2.8 eV. It takes the charge as a point, and hasn't been tested here at so high a charge, so what rests on that state is less sure than usual.", "These further numbers aren't settled. By r²SCAN's own states, at +2, +1, 0, −1, −2, −4, −5 and −6, (−2/−6) lies 0.33 eV below the conduction-band bottom. With a calculated band mass of 3.2 free-electron masses, a hydrogen-like model would bind the hole at a charge of −3 by roughly 1.3 eV, though it doesn't hold for so tight an orbit.", "The remaining notes are on the crystal's structure and ground state.", "The crystal's relaxation began in space group Pc with 16 atoms in the primitive cell, and ended within 0.03 Å of the higher symmetry of space group Pna2_1."], "on_the_method": {"known_error": "This sort of defect wasn't checked systematically, but donors' levels deeper than 0.1 eV were 0.4 eV from measured ones on average, and anion vacancies' 0.6 eV; formation energies were 0.5 eV off for Schottky and Frenkel pairs, nearly all in halides, and a like calculation of neutral oxygen vacancies was 0.8 eV off."}}, "run_times": {"this_property": ["Our DFT code, r²SCAN single point (16 atoms, 48 k-points): 7 s on 4 vCPUs (AMD EPYC).", "Our DFT code, HSE06 single point with band energies (16 atoms, 54 k-points, bands at 3 k-points): 83 s on 16 vCPUs (AMD EPYC).", "Our DFT code, r²SCAN single point with band energies (16 atoms, 96 k-points, bands at 4 k-points): 16 s on 4 vCPUs (AMD EPYC).", "Our DFT code, r²SCAN DFPT Γ-point phonons, permittivity and Born charges with their ground state (16 atoms, 72 k-points, further k-points of its own for the field's response): 53 s on 16 vCPUs (AMD EPYC).", "Our DFT code, r²SCAN DFPT Γ-point phonons with their ground state (16 atoms, 280 k-points): 2.0 min on 16 vCPUs (AMD EPYC).", "pydefect, finite-size charge corrections, 72 runs: 2 to 4 s each on 4 vCPUs, summing to 3.1 min.", "Its runs, timed or not, include those on the perfect crystal, and any on an element, but not those behind its hull of competing phases."]}}